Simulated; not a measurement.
{"formula": "Hg4BeSe5", "space_group": "I-4", "property": "self-trapping of a carrier as a small polaron", "of": {"carrier": "electron"}, "method": {"name": "r²SCAN+rVV10 supercell at one k-point, searched from several distortions in PBEsol, with the carrier's self-interaction avoided by taking its energy from an orbital of the distorted, neutral cell and its forces from a run with a twentieth of it", "program": "VASP 6.6.1, with our DFT code for the permittivities", "known_error": "In 34 cases in oxides and halides, of which only three were free holes, it agreed with measurement on whether a carrier traps itself."}, "notes": ["A starting distortion around a single atom was calculated for Hg, and for no other element.", "The values leave out spin–orbit coupling.", "The remaining notes are on the crystal's structure and ground state.", "With spin–orbit coupling a gap in r²SCAN+rVV10 is usually too narrow, so it needn't be nearer the real one than the gap without."], "caution": "The crystal's structure or ground state is in some doubt; see the notes after the results.", "structure": {"cell": {"a": 9.336, "c": 5.957}, "sites": [["Hg", "8g", 0.1011, 0.2874, 0.4983], ["Be", "2a", 0, 0, 0], ["Se", "2c", 0, 0.5, 0.25], ["Se", "8g", 0.0843, 0.8201, 0.789]], "relaxed_in": "r²SCAN+rVV10", "starting_structure": "a calculated one, made by putting other elements into a structure from the Materials Project or the Crystallography Open Database and relaxing it with the learned potential PET-OMat"}, "values": {"trapping_energy_eV": 0.0}, "ground_state": {"method": "r²SCAN+rVV10", "program": "our DFT code", "energy_above_hull_meV_per_atom": 35, "magnetic_order": "none"}, "notes_on_the_results": {"notes": ["The supercell has 50 atoms, and its images lie 11.1 Å apart. In that cell, at one mean-value k-point, away from Γ, VASP relaxed two starting distortions with PBEsol, in which none bound the electron, and then the likeliest of them with r²SCAN+rVV10. In r²SCAN+rVV10, at that k-point, the undistorted cell's lowest empty orbital is 60% on Se and 37% on Hg, counting only what lies within spheres about the atoms, which would miss much of it if it is s-like.", "No self-trapped electron was found. From the likeliest starting structure it spread too far to count as localised in both functionals, even when the forces that it exerts on the atoms were artificially increased. So the trapping energy is given as 0. A large polaron, wider than the cell, isn't ruled out.", "The remaining notes are on the crystal's structure and ground state.", "In r²SCAN+rVV10, a gap as narrow as this crystal's is often half the real one, or less."]}, "run_times": {"this_property": ["Our DFT code, r²SCAN single point, 2 runs (10 atoms): 8 s (32 k-points) and 15 s (160 k-points) on 4 vCPUs (AMD EPYC).", "Our DFT code, r²SCAN single point with band energies (10 atoms, 96 k-points, bands at 91 k-points): 10 s on 16 vCPUs (AMD EPYC).", "Our DFT code, r²SCAN single point with band energies, 2 runs (10 atoms, 96 k-points, bands at 3 k-points): 10 s each on 4 vCPUs (AMD EPYC).", "Our DFT code, r²SCAN DFPT permittivity and Born charges with their ground state (10 atoms, 45 k-points): 12 min on 4 vCPUs (Intel Xeon 6975P-C).", "Our DFT code, r²SCAN DFPT Γ-point phonons with their ground state (10 atoms, 45 k-points): 93 min on 4 vCPUs (AMD EPYC).", "pydefect, finite-size charge corrections: 2 s on 4 vCPUs (Intel Xeon)."]}}